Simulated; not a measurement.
{"formula": "ZnPtF6", "space_group": "R-3", "property": "Seebeck coefficient against doping and temperature", "of": {"carriers": "holes"}, "method": {"name": "Boltzmann equation at a constant relaxation time, on r²SCAN's bands with spin–orbit coupling", "program": "The DFT code and BoltzTraP2 26.3.1"}, "notes": ["BoltzTraP2 interpolated the bands from 157 k-points that symmetry leaves distinct, and misses further points near the edges by about 1 meV.", "Each mass is that of one parabolic band with as many holes and the same conductivity or Seebeck coefficient.", "The values without an axis are for grains of all orientations side by side.", "While one sign of carrier conducts, the coefficient depends on how the relaxation time changes with energy, and not on its length. The second set of values has scattering in proportion to the density of states, which in doped crystals missed measurements by more, nearly always falling short, and sometimes had the wrong sign.", "Doping only moves the Fermi level in the static crystal's bands, which is crude at 10²¹ per cm³. Phonon drag and polarons are left out, and whether the crystal can be so doped or so heated isn't calculated.", "The remaining notes are on the crystal's structure and ground state.", "In our tests on compounds of Rh, Ir, Pd, Pt or Au with oxygen or a halogen, the gap in r²SCAN was typically 30 to 50% narrower than HSE06's, which may itself be too wide.", "With spin–orbit coupling a gap in r²SCAN is usually too narrow, so it needn't be nearer the real one than the gap without."], "caution": "Some of these results are doubtful; see the notes after them.", "values": {"net_doping_per_cm3": [1e+18, 1e+19, 1e+20, 1e+21], "seebeck_coefficient_microvolt_per_K": {"300 K": [850, 652, 453, 253], "600 K": [859, 660, 462, 260], "900 K": [860, 662, 463, 261]}, "seebeck_coefficient_with_scattering_by_density_of_states_microvolt_per_K": {"300 K": [842, 643, 445, 249], "600 K": [864, 666, 467, 266], "900 K": [866, 668, 470, 268]}, "seebeck_coefficient_by_axis_microvolt_per_K": {"a": {"300 K": [850, 651, 453, 252], "600 K": [859, 660, 462, 260], "900 K": [860, 662, 463, 261]}, "c": {"300 K": [851, 652, 454, 253], "600 K": [859, 661, 462, 260], "900 K": [860, 662, 463, 261]}}, "conductivity_over_relaxation_time_1e18_per_ohm_m_s": {"300 K": [0.0016, 0.016, 0.16, 1.5], "600 K": [0.00098, 0.0098, 0.097, 0.94], "900 K": [0.0007, 0.007, 0.069, 0.67]}, "conductivity_over_relaxation_time_by_axis_1e18_per_ohm_m_s": {"a": {"300 K": [0.0015, 0.015, 0.15, 1.5], "600 K": [0.00094, 0.0094, 0.094, 0.9], "900 K": [0.00067, 0.0067, 0.067, 0.64]}, "c": {"300 K": [0.0017, 0.017, 0.17, 1.6], "600 K": [0.001, 0.01, 0.1, 1.0], "900 K": [0.00075, 0.0075, 0.075, 0.72]}}, "fermi_level_below_the_valence_band_top_eV": {"300 K": [-0.21, -0.15, -0.09, -0.03], "600 K": [-0.46, -0.34, -0.22, -0.1], "900 K": [-0.71, -0.53, -0.36, -0.17]}, "conductivity_mass_in_electron_masses": {"300 K": [18, 18, 18, 19], "600 K": [29, 29, 29, 30], "900 K": [40, 40, 41, 42]}, "seebeck_mass_in_electron_masses": {"300 K": [16, 16, 16, 15], "600 K": [8.5, 8.5, 8.4, 7.9], "900 K": [5.7, 5.7, 5.7, 5.3]}, "highest_power_factor_over_relaxation_time_1e10_W_per_m_K2_s": {"300 K": 9.7, "600 K": 6.3, "900 K": 4.6}, "doping_at_that_power_factor_per_cm3": {"300 K": 1e+21, "600 K": 1e+21, "900 K": 1e+21}, "seebeck_coefficient_at_that_power_factor_microvolt_per_K": {"300 K": 253, "600 K": 260, "900 K": 261}, "gap_of_these_bands_eV": 2.6}, "structure": {"cell": {"a": 4.97, "c": 13.79}, "sites": [["Zn", "3a", 0, 0, 0], ["Pt", "3b", 0, 0, 0.5], ["F", "18f", 0.0084, 0.3555, 0.2489]], "relaxed_in": "r²SCAN", "starting_structure": "a measured one from the Crystallography Open Database"}, "ground_state": {"method": "r²SCAN", "program": "dft", "energy_above_hull_meV_per_atom": 0, "magnetic_order": "none"}, "notes_on_the_results": {"notes": ["The holes are so heavy that they may hop rather than move in bands, which the calculation assumes.", "The bands have a gap of 2.60 eV, against a gap of 2.71 eV without spin–orbit coupling.", "Within 0.3 eV of their top, the valence bands have maxima at Γ (one valley) and at the zone-boundary point k = (0, 0.5, 1) (3 valleys, 0.01 eV lower). Here k is in the reciprocal axes of the conventional cell. Valleys with a barrier of under 15 meV between them count as one.", "The highest power factor is sought among the dopings of 10¹⁷ to 10²¹ per cm³ that give the coefficient the carriers' own sign, and leave the Fermi level within 0.5 eV of the gap. At 300, 600 and 900 K it is still rising at one of those limits."], "on_the_method": {"known_error": "In our only tests with gaps over 1 eV in r²SCAN, on three oxides and TiCoSb, whose gaps reach 2.2 eV, it fell short of all 14 measured coefficients, typically by a third."}}, "run_times": {"this_property": ["r²SCAN+SOC single point with band energies, 2 runs (8 atoms, 98 k-points): 9 s (bands at 74 k-points) and 12 s (bands at 115 k-points) on 16 vCPUs (AMD EPYC).", "BoltzTraP2, band interpolation and Boltzmann transport (8 atoms, 5 bands, 157 irreducible k-points): 5 s on 4 vCPUs (Intel Xeon).", "BoltzTraP2, band interpolation and search for valleys (8 atoms, 5 bands, 157 irreducible k-points): 2 s on 4 vCPUs (Intel Xeon).", "Together these used 6.1 vCPU-minutes."]}}